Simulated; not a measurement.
{"what": "The passage of one Ir atom through monolayer 1H-MoS₂ with no defect, at 2% biaxial tension.", "series": ["Metals through monolayer 1H-MoS₂ with no defect, at 2% biaxial tension (the metal changes)", "Ir through monolayer 1H-MoS₂ with no defect, under biaxial tension (the strain changes)"], "method": "Plane-wave PAW DFT in our DFT code, with a smooth cutoff about 570 eV, Gaussian smearing of 0.01 eV, a dipole correction and a search for lower electronic states at each minimum and top. Structures, and every value that names no other method, are from r²SCAN+rVV10 on Γ alone, at its own lattice constant. The values of HSE06+rVV10, rev-vdW-DF2, RPBE are single points at those structures, and not their own minima or saddles. HSE06's rVV10 has our DFT code's own fitted damping. RPBE has no dispersion. Each value under energies includes the change that r²SCAN+rVV10 gave on a Γ-centred 3×3 k-mesh. The periodic cell is neutral, with one guest, and the sheet free-standing, with no substrate, metal film or field. Energies are static, with no zero-point or thermal terms, and with collinear spin and no spin–orbit coupling.", "search": "The learned potential PET-MAD-S 1.6 proposed the structures: it dropped the atom on up to ten spots of each face (or of one, where they're alike) and put it at 16 random places in the sheet, all within 2.5 Å of the cell's middle, and relaxed 9 ways through, of which 1 had its minima relaxed in DFT. The minima and tops given here were then relaxed in r²SCAN+rVV10, with every atom free and the cell fixed, the tops by a climbing elastic band. The atom was also dropped on any of the usual sites that those lacked in r²SCAN+rVV10 itself. The path is the lowest over all those hops, which may be joined through copies by symmetry. Hops that looked far lower than the highest weren't climbed. No path was tried on which the atom stays behind in place of one of the sheet's, so a lower route may exist. The landings and the path were chosen on the coarser k-mesh. In choosing the deepest minimum, one more within 0.15 eV of the lowest was also compared on the finer one.", "lab_check": "The barriers are unchecked, as we found no measured one for a metal's passage through a known opening. Against related measurements, mostly on supported sheets or bulk crystals, r²SCAN+rVV10 missed two of our marks. Taking a top under the free atom's energy plus 0.3 eV as passable, it gave 4 of 5 reported outcomes (3 of them inferred with DFT's help), but not the only one that was blocked, Au at bilayer silica. For K on graphene it gave a binding 46% (0.46 eV) stronger, and a height just over 7% lower, than those on graphite, against marks of 25% and 7%. It met our marks on 6 bond lengths in graphene's holes (1.2% off on average; 4 are EXAFS fits of N-doped carbon powders) and on adatoms' sites and magnetism (5 of 6 right, but not Co's site).", "known_errors": "The search can miss a lower path or minimum. A second one, with other random starts and twice the effort, moved 5 of 58 random cases' barriers by over 0.1 eV: one down by 0.4 eV (53%), and four up by 8 to 14%. Another learned potential led DFT to a barrier over 0.1 eV lower in 2 of 27 (by 4 to 5%), and to such a deeper minimum in 1 of 28 (by 7% of its binding). Cells about twice as large moved 10 barriers by 0.05 eV on average (1.5% of their mean, but 45% of the smallest), and their binding energies by up to 7%, though the cases that depend most on the k-mesh weren't among them. In 4 cases VASP, on the same structures, differed by up to 0.02 eV in the barrier (at most 8%) and up to 0.13 eV in the binding energy (29% of that one).", "definitions": "A minimum counts if the guest has pulled none of the sheet's atoms from its place, or else only where no other was found. A landing is the lowest such one that an atom dropped from that side relaxed into, which can lie within the sheet, or at which the proposed paths stopped at over 2.1 Å from the middle on that side, if the way from there has the same top. A barrier is the path's top over that landing, so it leaves out the energy to get away again afterwards. The binding energy is the free atom's and the empty sheet's, less that of the deepest minimum that counts, which needn't lie on the path. A height is over the sheet's middle plane, as that lies about the atom. The solid metal is fcc Ir.", "empty_sheet": {"cell": "Mo27S54", "unstrained_lattice_constant_A": 3.172, "faces_are_alike": true, "widest_straight_channel_radius_to_the_nuclei_A": 1.87, "cell_moment_muB": {"r²SCAN+rVV10": 0.0, "HSE06+rVV10": 0.0, "rev-vdW-DF2": 0.0, "RPBE": 0.0}, "highest_filled_and_lowest_empty_level_from_the_upper_vacuum_eV": {"r²SCAN+rVV10": [-6.02, -4.72], "HSE06+rVV10": [-6.33, -4.63]}}, "free_atom_moment_muB": {"r²SCAN+rVV10": 3.0, "HSE06+rVV10": 3.0, "rev-vdW-DF2": 3.0, "RPBE": 3.0}, "energies": {"barrier_from_above_eV": {"r²SCAN+rVV10": 2.01, "HSE06+rVV10": 1.63, "rev-vdW-DF2": 2.02, "RPBE": 2.35}, "binding_energy_eV": {"r²SCAN+rVV10": 3.32, "HSE06+rVV10": 3.15, "rev-vdW-DF2": 3.56, "RPBE": 2.56}, "top_over_the_free_atom_eV": {"r²SCAN+rVV10": -1.31, "HSE06+rVV10": -1.52, "rev-vdW-DF2": -1.55, "RPBE": -0.21}, "deepest_minimum_over_the_solid_metal_eV": {"r²SCAN+rVV10": 4.27}, "top_over_the_solid_metal_eV": {"r²SCAN+rVV10": 6.28}}, "agreement": {"barrier_from_above": "The 4 functionals span 0.72 eV (36% of r²SCAN+rVV10's value), and agree on the sign.", "binding_energy": "The 4 functionals span 1.00 eV (30% of r²SCAN+rVV10's value), and agree on the sign.", "top_over_the_free_atom": "The 4 functionals span 1.34 eV (102% of r²SCAN+rVV10's value), and agree on the sign."}, "rates": {"about": "log₁₀ of the passages a second of an atom at the upper landing, by Arrhenius's law with an assumed, and not calculated, attempt frequency of 10¹³ per second. It leaves out getting away on the far side, and the atom's leaving by easier ways.", "at_100_C": {"r²SCAN+rVV10": -14.1, "HSE06+rVV10": -9.0, "rev-vdW-DF2": -14.3, "RPBE": -18.7, "spread_in_decades": 9.7}, "at_400_C": {"r²SCAN+rVV10": -2.0, "HSE06+rVV10": 0.8, "rev-vdW-DF2": -2.1, "RPBE": -4.6, "spread_in_decades": 5.4}}, "landing_from_above": {"height_A": 2.62, "nearest_neighbours_A": {"S": [2.23, 2.24, 2.24], "Mo": [2.65]}, "guest_hirshfeld_moment_muB": 0.58, "guest_bader_charge_e": 0.2, "largest_move_of_a_sheet_atom_A": 0.17, "cell_moment_muB": {"r²SCAN+rVV10": 1.0, "HSE06+rVV10": 1.0, "rev-vdW-DF2": 1.0, "RPBE": 1.0}, "highest_filled_and_lowest_empty_level_from_the_upper_vacuum_eV": {"r²SCAN+rVV10": [-5.55, -5.22], "HSE06+rVV10": [-5.85, -4.89]}}, "top_of_the_path": {"height_A": 0.94, "nearest_neighbours_A": {"S": [2.25, 2.28, 2.32, 2.55], "Mo": [2.48, 2.65, 2.74]}, "guest_hirshfeld_moment_muB": 0.14, "guest_bader_charge_e": 0.07, "sheet_bonds_opened": ["Mo–S from 2.42 to 4.22 Å"], "largest_move_of_a_sheet_atom_A": 1.15, "cell_moment_muB": {"r²SCAN+rVV10": 1.0, "HSE06+rVV10": 1.0, "rev-vdW-DF2": 1.0, "RPBE": 1.0}, "highest_filled_and_lowest_empty_level_from_the_upper_vacuum_eV": {"r²SCAN+rVV10": [-5.6, -5.2], "HSE06+rVV10": [-5.97, -5.08]}, "energy_of_bending_the_sheet_alone_eV": 6.4}, "path": {"about": "From above to below, in r²SCAN+rVV10, without the finer mesh. Energies count from the landing from above, and the images' include the smearing's entropy.", "steps": [{"minimum_eV": 0.0, "height_A": 2.62, "nearest_neighbours_A": {"S": [2.23, 2.24, 2.24], "Mo": [2.65]}}, {"hop": "climbed", "top_eV": 0.64, "images_height_A": [2.62, 2.47, 2.02, 1.7, 1.4], "images_eV": [0.0, 0.22, 0.64, 0.46, 0.13], "images_cell_moment_muB": [1.0, 1.0, 1.0, 1.0, 1.0]}, {"minimum_eV": 0.13, "height_A": 1.4, "nearest_neighbours_A": {"Mo": [2.23, 2.8, 2.8], "S": [2.25, 2.25, 2.63]}}, {"hop": "climbed", "top_eV": 1.96, "images_height_A": [1.4, 1.21, 0.94, 0.3, 0.0], "images_eV": [0.13, 0.95, 1.96, 1.37, 0.88], "images_cell_moment_muB": [1.0, 1.0, 1.0, 1.0, 1.0]}, {"minimum_eV": 0.88, "height_A": 0.0, "nearest_neighbours_A": {"S": [2.28, 2.28, 2.43, 2.43], "Mo": [2.37, 2.65, 2.69]}}, {"hop": "a copy of another by symmetry", "top_eV": 1.96, "images_height_A": [-0.0, -0.3, -0.94, -1.21, -1.4], "images_eV": [0.88, 1.37, 1.96, 0.95, 0.13], "images_cell_moment_muB": [1.0, 1.0, 1.0, 1.0, 1.0]}, {"minimum_eV": 0.13, "height_A": -1.4, "nearest_neighbours_A": {"Mo": [2.23, 2.8, 2.8], "S": [2.25, 2.25, 2.63]}}, {"hop": "a copy of another by symmetry", "top_eV": 0.64, "images_height_A": [-1.4, -1.7, -2.02, -2.47, -2.62], "images_eV": [0.13, 0.46, 0.64, 0.22, 0.0], "images_cell_moment_muB": [1.0, 1.0, 1.0, 1.0, 1.0]}, {"minimum_eV": 0.0, "height_A": -2.62, "nearest_neighbours_A": {"S": [2.23, 2.24, 2.24], "Mo": [2.65]}}]}, "structures": {"about": "Cartesian positions in Å, from r²SCAN+rVV10, of the guest and of 24 of the sheet's atoms about its way.", "cell": [[14.561, 8.407, 0.0], [-14.561, 8.407, 0.0], [0.0, 0.0, 17.0]], "empty": ["Mo 3.24 1.87 0.00", "Mo 0.00 1.87 0.00", "S 1.62 0.93 1.54", "S 1.62 0.93 -1.54", "S 0.00 3.74 1.54", "S 0.00 3.74 -1.54", "Mo -3.24 -3.74 0.00", "S -1.62 -4.67 1.54", "S -1.62 -4.67 -1.54", "Mo 0.00 -3.74 0.00", "Mo -1.62 -0.93 0.00", "S 0.00 -1.87 1.54", "S 0.00 -1.87 -1.54", "Mo 1.62 -0.93 0.00", "S 3.24 -1.87 1.54", "S 3.24 -1.87 -1.54", "Mo -4.85 -0.93 0.00", "S -3.24 -1.87 1.54", "S -3.24 -1.87 -1.54", "S -4.85 0.93 1.54", "S -4.85 0.93 -1.54", "Mo -3.24 1.87 0.00", "S -1.62 0.93 1.54", "S -1.62 0.93 -1.54"], "landing_from_above": ["Ir -1.61 -0.90 2.66", "Mo 3.24 1.87 0.00", "Mo 0.01 1.89 0.01", "S 1.62 0.95 1.55", "S 1.61 0.93 -1.52", "S 0.01 3.77 1.53", "S 0.00 3.74 -1.54", "Mo -3.21 -3.77 0.01", "S -1.62 -4.71 1.55", "S -1.62 -4.68 -1.54", "Mo -0.02 -3.77 0.00", "Mo -1.61 -0.91 0.01", "S 0.08 -1.95 1.65", "S -0.02 -1.86 -1.49", "Mo 1.62 -0.93 0.03", "S 3.25 -1.87 1.54", "S 3.22 -1.86 -1.53", "Mo -4.86 -0.92 0.02", "S -3.32 -1.94 1.66", "S -3.21 -1.86 -1.49", "S -4.86 0.95 1.55", "S -4.85 0.93 -1.53", "Mo -3.25 1.89 0.01", "S -1.63 1.08 1.63", "S -1.62 0.93 -1.51"], "top_of_the_path": ["Ir -0.50 -0.39 1.12", "Mo 3.24 1.83 0.07", "Mo 0.02 2.09 0.07", "S 1.62 0.91 1.70", "S 1.61 0.84 -1.36", "S 0.01 3.94 1.56", "S 0.05 3.84 -1.57", "Mo -3.31 -3.83 -0.01", "S -1.67 -4.72 1.58", "S -1.56 -4.62 -1.48", "Mo 0.09 -3.87 0.19", "Mo -2.61 -0.38 -0.18", "S 0.49 -2.24 2.00", "S -0.23 -1.70 -0.77", "Mo 1.89 -1.09 0.22", "S 3.51 -1.99 1.66", "S 3.29 -1.93 -1.50", "Mo -5.10 -1.16 -0.06", "S -3.40 -1.98 1.48", "S -3.45 -2.01 -1.66", "S -4.74 0.84 1.37", "S -4.75 0.82 -1.57", "Mo -3.22 2.17 -0.08", "S -1.71 1.44 1.66", "S -1.58 1.27 -1.61"]}, "run_times": ["relaxation with r²SCAN+rVV10 in our DFT code (3 atoms): 6 s on 8 vCPUs (AMD EPYC).", "starting structures, relaxed by the learned potential PET-MAD-S 1.6 (81 atoms): 57 s on 4 vCPUs (AMD EPYC).", "r²SCAN+rVV10 relaxations in our DFT code, with searches for lower electronic states, 9 runs (81 to 82 atoms): 134 to 1,002 s each on 16 vCPUs (AMD EPYC, Intel Xeon).", "a search for resting places and paths, by the learned potential PET-MAD-S 1.6 (82 atoms): 767 s on 8 vCPUs (Intel Xeon).", "r²SCAN+rVV10 climbing elastic band in our DFT code, with a search for lower electronic states at its top, 2 runs (82 atoms): 1,182 to 1,451 s each on 16 vCPUs (AMD EPYC).", "single points in our DFT code, with searches for lower electronic states, by r²SCAN+rVV10, rev-vdW-DF2, RPBE, 5 runs (1 to 82 atoms): 139 to 1,712 s each on 16 vCPUs (AMD EPYC, AMD EPYC 9755).", "HSE06+rVV10 single point in our DFT code, started from r²SCAN+rVV10's, with searches for lower electronic states, 4 runs (1 to 82 atoms): 32 to 73 s each on one H200.", "single points in our DFT code, with searches for lower electronic states, by r²SCAN+rVV10 (81 atoms): 331 s on 16 vCPUs (AMD EPYC).", "r²SCAN+rVV10 relaxation of the solid metal in our DFT code (1 atoms): 9 s on 8 vCPUs (AMD EPYC)."]}